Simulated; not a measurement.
{"formula": "ScBe5", "space_group": "P6/mmm", "property": "optical response and colour of a metal", "method": {"name": "r²SCAN", "program": "dft", "known_error": "In our tests on 21 metals, its reflectance near 633 nm missed the measured one by 4 percentage points in the median, but by 19 to 28 in copper, TiN and AuAl₂, and in an earlier test by 38 in VN."}, "notes": ["The spectrum is that of independent particles, without local fields or spin–orbit coupling. The free electrons' damping isn't calculated, but taken as 0.1 eV. The transitions between bands are smeared by 0.1 eV, and their lifetimes, which would smooth peaks and dips, are left out.", "A reflectance is a flat surface's at normal incidence, and the colour is that of its mirror reflection in daylight. They and ε are means over polarisations. The film is free-standing and has that mean ε, and the sunlight is AM1.5G. The sphere is far smaller than the wavelength, and a value for a range is a mean over photon energy. The dip is the lowest clear local minimum from 390 to 750 nm, and its place is only rough.", "The lowest plasmon is taken as the first energy at which ε₁ rises through zero with an ε₂ under 2, or under 5 if that zero is sharp. The strongest peak of energy loss can lie far higher. Over 8 eV ε₁ often grazes zero, so the plasmon can be many eV wide, and another zero could have counted. Its energy hasn't been tested against measurement."], "structure": {"cell": {"a": 4.533, "c": 3.508}, "sites": [["Sc", "1a", 0, 0, 0], ["Be", "2c", "1/3", "2/3", 0], ["Be", "3g", 0.5, 0, 0.5]], "relaxed_in": "r²SCAN", "starting_structure": "a calculated one from the Materials Project"}, "values": {"unscreened_plasma_energy_of_free_electrons_eV": 5.43, "least_unscreened_plasma_energy_over_polarisations_eV": 5.36, "polarisation_of_plasmon_and_onset": "none, as they are those of the mean ε", "lowest_plasmon_eV": 17.27, "interband_onset_eV": null, "reflectance_percent": {"450 nm": 43, "550 nm": 46, "633 nm": 48, "650 nm": 47}, "permittivity_at_633_nm": {"ε1": 1.3, "ε2": 15}, "dip_in_reflectance": {"wavelength_nm": 480, "reflectance_percent": 41}, "interband_ε2": {"0.5 eV": 47, "0.75 eV": 19, "1 eV": 11, "1.25 eV": 11, "1.5 eV": 12, "2 eV": 15, "3 eV": 12, "5 eV": 7.9}, "colour_CIELAB": {"L*": 73, "a*": 2, "b*": 3, "C*": 4}, "sunlight_absorbed_by_an_opaque_piece_percent": 44, "daylight_through_a_10_nm_film_percent": 33, "width_of_hyperbolic_range_eV": 0.0, "absorption_of_a_small_sphere_in_water_um2_per_um3": {"400 to 700 nm": 18, "700 to 1350 nm": 9.1}, "mean_interband_ε2_from_800_to_2500_nm": 17}, "ground_state": {"method": "r²SCAN", "program": "dft", "energy_above_hull_meV_per_atom": 0, "magnetic_order": "none"}, "notes_on_the_results": {"notes": ["The free electrons' plasma energy is 5.43 eV (5.4 across c and 5.6 along c). The mean ε₁ first rises through zero at 1.64 eV, but with an ε₂ of 13 that is too damped to count as a plasmon. The lowest zero that is sharp, or has little loss, is the plasmon at 17.27 eV.", "Up to 8 eV, the mean ε₂ of the transitions between bands has local peaks of 15 at 2.0 eV and 9.0 at 6.2 eV. It is already over 1 at 0.3 eV, the lowest energy that is looked at, so no onset is given. A clear window, in which it stays under 1 just above the plasmon, is looked for only where the plasmon lies under 5 eV.", "At 633 nm, depending on the polarisation, it reflects 46% across c and 51% along c, a contrast of 5 points.", "The absorption of a small sphere of it in water has no strong, clear peak between 0.5 and 5 eV, but rises to 65 μm² per μm³ by 5 eV. The sphere's plasmon needs ε₁ near −3.5 and a small ε₂.", "From 2.98 eV to 4.61 eV, ε₁ is negative for one polarisation and positive for another, and that is the widest of several such stretches. But to count as hyperbolic it has to be larger in size than ε₂ in both, and no such range is 0.05 eV wide. Within that stretch it comes nearest at 4.36 eV, where ε is 1.2 + 10i across c and −1.5 + 6.5i along c."]}, "run_times": {"this_property": ["r²SCAN single point with independent-particle optics (6 atoms, 1,200 k-points, 27 empty bands): 3.6 min on 4 vCPUs (AMD EPYC)."]}}